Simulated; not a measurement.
{"formula": "LaBr3", "space_group": "P6_3/m", "property": "relaxed structure and ground state", "method": {"name": "r²SCAN+D4", "program": "dft", "in_general": "The crystal is relaxed with density functional theory in a plane-wave PAW code, using r²SCAN+D4, with spin. That is r²SCAN, a meta-GGA functional, with the D4 correction for dispersion forces. DFT starts from a learned potential's guess (PET-MAD or PET-OMat) where that lies near the starting structure, and from the starting structure too where the guess goes far. A few collinear magnetic orders are tried wherever a moment survives, and the relaxation keeps the starting symmetry unless such an order lowers it. All this is at 0 K, for perfectly ordered crystals, without zero-point energy, spin–orbit coupling or a Hubbard U. D4 adds an attraction between pairs of atoms, whose strength goes by their elements, their numbers of neighbours and their estimated charges, and a term for triples. For many elements the pairs' strength can change abruptly with the number of neighbours, which put steps of up to 40 meV per atom in the energies of their measured crystals as we scaled the cells. Such steps turned up with Be, Na, Mg, K, Ca, Cr, Mn, Fe, Co, Ni, Rb, Sr, Tc, Ru, Pd, In, Sn, Cs, Ba, Eu, Re, Os, Tl and Pb, though seldom with some of them. Smaller ones, of up to about 7 meV per atom, also turned up with some of the other elements, most often Mo and W."}, "structure": {"cell": {"a": 8.008, "c": 4.512}, "sites": [["La", "2c", "1/3", "2/3", 0.25], ["Br", "6h", 0.3858, 0.0864, 0.25]], "relaxed_in": "r²SCAN+D4", "starting_structure": "a measured one from the Crystallography Open Database", "before_relaxation": {"space_group": "P6_3/m", "cell": {"a": 7.965, "c": 4.512}, "sites": [["La", "2c", "1/3", "2/3", 0.25], ["Br", "6h", 0.3851, 0.0863, 0.25]]}}, "values": {"volume_Å3_per_atom": 31.33, "density_g_per_cm3": 5.02, "formation_energy_eV_per_atom": -2.309, "band_gap_eV": 3.58, "least_direct_gap_eV": 3.6, "magnetic_order": "none"}, "measured": ["Measured at an unlisted temperature: a = 7.965 Å and c = 4.512 Å (Krämer et al., Zeitschrift für anorganische und allgemeine Chemie 575, 61, 1989; COD 1540318). The relaxed volume is 1.1% larger. In the measured cell, the relaxed fractional coordinates put every atom within 0.01 Å of its measured place."], "notes_on_the_results": {"notes": ["Relaxed LaBr₃: space group P6_3/m, 8 atoms in the primitive cell, 31.33 Å³ per atom, 5.02 g/cm³", "Neighbours: La has 9 Br (6 at 3.10 and 3 at 3.17 Å) [LaBr₉ tricapped trigonal prism]. Br has 3 La (2 at 3.10 and 1 at 3.17 Å).", "Formation energy: −2.309 eV per atom, from double hcp La (space group P6_3/mmc) and solid Br₂ (space group Cmce).", "Magnetism: no moments survive from a start with parallel spins.", "Band gap (r²SCAN+D4): 3.58 eV, indirect, from Γ to A. The least direct gap is 3.60 eV, at Γ."]}, "run_times": {"this_calculation": ["r²SCAN+D4 single point, 2 runs (8 atoms): 8 s (45 k-points, spin-polarised) and 9 s (200 k-points) on 4 vCPUs (Intel Xeon).", "r²SCAN+D4 relaxation (8 atoms, 45 k-points, 5 steps): 27 s on 4 vCPUs (Intel Xeon).", "r²SCAN+D4 single point with band energies, 2 runs (8 atoms, 45 k-points): 7 s (bands at 9 k-points) and 11 s (bands at 58 k-points) on 4 vCPUs.", "Together these used 4.1 vCPU-minutes."]}}